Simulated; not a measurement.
{"formula": "PdSeO3", "space_group": "C2/m", "property": "point defect", "of": {"defect": "interstitial O"}, "method": {"name": "HSE06 supercell at one k-point, with the atoms held where r²SCAN+rVV10 left them after a search in PBEsol, and corrected for its size", "program": "VASP 6.6.1, with our DFT code for the band gap and the permittivities, and pydefect 0.10.1 for the correction", "known_error": "This sort of defect wasn't checked systematically, but donors' levels deeper than 0.1 eV were 0.3 eV from measured ones on average, and anion vacancies' 0.5 eV."}, "notes": ["Charges from +2 to −2 were calculated, in a supercell of 50 atoms whose images lie 9.7 Å apart. There, at one mean-value k-point, away from Γ, VASP relaxed 17 defect structures with PBEsol, and then, with r²SCAN+rVV10, the best at each charge that the defect held. A relaxation stops, often at its first step in the second functional, once it is predicted to gain under 4 meV more in the first or 8 meV in the second, and that gain is counted. One that runs out of steps may have up to 50 meV left. The size correction (after Kumagai and Oba) uses a static permittivity of 5.1 to 7.6 by axis.", "This method has missed carriers that trap themselves on low-spin Co in its oxides, so it may miss one on Pd here, and a level near a band edge may in truth be deeper.", "Only its likeliest places were calculated, so a lower one may have been missed. Only the nearest neighbours are listed, so longer bonds may be left out."], "caution": "Some of these results are doubtful; see the notes after them.", "values": {"host_band_gap_eV": 2.19, "stable_charges": [0], "transition_levels": []}, "structure": {"cell": {"a": 6.582, "b": 7.082, "c": 7.017, "beta": 117.35}, "sites": [["Pd", "4e", 0.25, 0.25, 0], ["Se", "4i", 0.1691, 0, 0.3556], ["O", "4i", 0.1136, 0, 0.8655], ["O", "8j", 0.2244, 0.3083, 0.7096]], "relaxed_in": "r²SCAN+rVV10", "starting_structure": "a calculated one from the Materials Project"}, "ground_state": {"method": "r²SCAN+rVV10", "program": "our DFT code", "energy_above_hull_meV_per_atom": 7, "magnetic_order": "none"}, "notes_on_the_results": {"notes": ["VASP then ran HSE06 on five of the defect's structures and on the perfect cell, with the atoms held. Those are the states that were stable in r²SCAN or might become so, and the hybrid hasn't tested any other charge. The valence-band top is the perfect cell's highest level, moved by r²SCAN's step from its k-point to the true top, and the gap of 2.2 eV is HSE06's by our DFT code.", "The defect is neutral at every Fermi level, with no level found in the gap. No positive state was found to be stable in the gap (though the crossing (+1/0) lies only 0.37 eV inside the valence band). No negative state was found to be stable in the gap (though the crossing (0/−1) lies only 0.38 eV inside the conduction band).", "Counting from the valence-band top, the study from r²SCAN+rVV10's energies, in the same gap, has (+2/+1) at 0.17 eV; (+1/0) at 0.66 eV; (0/−1) at 2.09 eV. Not all of that study's levels are settled.", "At a charge of 0, it has 1 O at 1.45 Å, and one Se atom has moved 0.8 Å away from it.", "At a charge of 0, HSE06 leaves a force of 1.3 eV/Å, net of any in the perfect cell, on an atom, so that state might gain up to some tenths of an eV by relaxing.", "The remaining notes are on the crystal's structure and ground state.", "In our tests on compounds of Rh, Ir, Pd, Pt or Au with oxygen or a halogen, so narrow a gap in r²SCAN+rVV10 was typically 45 to 65% narrower than HSE06's, which may itself be too wide."]}, "run_times": {"this_property": ["Our DFT code, r²SCAN single point, 2 runs (10 atoms): 7 s (64 k-points) and 10 s (288 k-points) on 4 vCPUs (AMD EPYC).", "Our DFT code, r²SCAN single point with band energies (10 atoms, 144 k-points, bands at 258 k-points): 8 s on 16 vCPUs (AMD EPYC).", "Our DFT code, r²SCAN single point with band energies, 2 runs (10 atoms, 144 k-points): 7 s (bands at 22 k-points) and 11 s (bands at 4 k-points) on 4 vCPUs.", "Our DFT code, HSE06 single point with band energies (10 atoms, 128 k-points, bands at 2 k-points): 52 s on 16 vCPUs (AMD EPYC).", "Our DFT code, r²SCAN DFPT Γ-point phonons, permittivity and Born charges with their ground state (10 atoms, 288 k-points, further k-points of its own for the field's response): 3.7 min on 16 vCPUs (Intel Xeon).", "pydefect, finite-size charge corrections, 19 runs: 2 to 3 s each on 4 vCPUs, summing to 43 s.", "Its runs, timed or not, include those on the perfect crystal, and the semilocal search for the defect's structures."]}}